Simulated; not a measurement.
{"formula": "ScTi2AlC", "space_group": "P4/mmm", "property": "relaxed structure and formation energy", "method": {"name": "r²SCAN", "program": "dft", "known_error": "On alloys and other crystals with few anions or none in our tests, it missed measured formation enthalpies by 0.05 eV per atom and volumes by 1.5% on average. Its competing phases and elements may have used any of our builds. Put on one zero, their energies agreed within 0.13 meV per atom in nine of ten, but about one magnetic run in fifty ended in another state."}, "notes": ["A learned potential took the relaxation's first steps, and DFT finished it. No distortion of lower symmetry was looked for, except any that an order of spins or orbitals brings, so the crystal may be unstable against one.", "The hull is built from a list of measured and predicted phases of these elements, in the same method. Most of those were relaxed by a learned potential and then loosely by DFT, which in a few left the potential's cell as it was.", "In our tests the cohesive energies of 22 transition metals missed by 0.4 eV per atom on average, and a compound carries its elements' errors in proportion.", "The states at the Fermi level are averaged over about 0.1 eV.", "Our list of phases has no other structure of this formula, so none was compared."], "values": {"formation_energy_eV_per_atom": -0.636, "energy_above_hull_meV_per_atom": 39, "cohesive_energy_eV_per_atom": 5.56, "band_gap_eV": 0.0, "states_at_fermi_level_per_eV_per_atom": 0.55, "unenhanced_sommerfeld_coefficient_mJ_per_K2_per_mol_of_atoms": 1.29, "density_g_per_cm3": 3.82, "volume_Å3_per_atom": 15.6, "magnetic_order": "none", "dimensions_of_bonding": 3, "is_polar": false, "nearest_neighbours_Å": {"Ti–C": 2.1, "Sc–C": 2.2, "Sc–Al": 2.98}, "neighbours": {"Sc": "2 C at 2.20 Å (180° apart), 4 Al at 2.98 Å and 8 Ti at 3.05 Å", "Ti": "2 C at 2.10 Å (180° apart), 4 Ti at 2.98 Å, 4 Sc at 3.05 Å and 4 Al at 3.05 Å", "Al": "4 Sc at 2.98 Å and 8 Ti at 3.05 Å [cuboctahedron]", "C": "4 Ti at 2.10 Å and 2 Sc at 2.20 Å [CTi₄Sc₂ octahedron]"}, "lowest_mixture_of_other_formulas": [{"formula": "Ti3AlC", "space_group": "Pm-3m", "share_of_atoms": 0.667, "formation_energy_eV_per_atom": -0.665, "structure_is_from": "the Materials Project"}, {"formula": "Sc3AlC", "space_group": "Pm-3m", "share_of_atoms": 0.333, "formation_energy_eV_per_atom": -0.695, "structure_is_from": "the Materials Project"}], "energy_above_that_mixture_meV_per_atom": 39}, "structure": {"cell": {"a": 4.209, "c": 4.405}, "sites": [["Sc", "1a", 0, 0, 0], ["Ti", "2e", 0, 0.5, 0.5], ["Al", "1c", 0.5, 0.5, 0], ["C", "1b", 0, 0, 0.5]], "relaxed_in": "r²SCAN", "before_relaxation": {"source": "a calculated one from the Alexandria database", "space_group": "P4/mmm", "cell": {"a": 4.222, "c": 4.415}, "sites": [["Sc", "1a", 0, 0, 0], ["Ti", "2e", 0, 0.5, 0.5], ["Al", "1c", 0.5, 0.5, 0], ["C", "1b", 0, 0, 0.5]]}}, "notes_on_the_results": {"notes": ["The formation energy is relative to hcp Sc (ferromagnetic in r²SCAN, unlike the real metal; the moments lower that metal by about 40 meV per Sc atom), ω-Ti (lower in r²SCAN than its usual form), fcc Al and graphite.", "No lower state came from starting with parallel or opposed spins."]}, "run_times": {"relaxation_and_ground_state": ["The learned potential PET-MAD, first guess at the structure, which DFT may not use (5 atoms): 9 s on 4 vCPUs (AMD EPYC).", "r²SCAN single point, 12 runs: from 6 s (5 atoms, 392 k-points, light settings) to 20 s (10 atoms, 200 k-points, spin-polarised, light settings) on 4 vCPUs (AMD EPYC), summing to 2.2 min.", "r²SCAN relaxation (5 atoms, 490 k-points, 4 steps): 10 s on 4 vCPUs (AMD EPYC).", "r²SCAN single point with band energies (5 atoms, 588 k-points, bands at 258 k-points): 10 s on 4 vCPUs (AMD EPYC).", "Together these used 11 vCPU-minutes."]}}